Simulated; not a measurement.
{"formula": "Ca2PtCu2", "space_group": "Immm", "property": "relaxed structure and formation energy", "method": {"name": "r²SCAN", "program": "our DFT code", "known_error": "On alloys and other crystals with few anions or none in our tests, it missed measured formation enthalpies by 0.05 eV per atom and volumes by 1.5% on average. Its competing phases and elements may have used any of our builds. Put on one zero, their energies agreed within 0.13 meV per atom in nine of ten, but about one magnetic run in fifty ended in another state."}, "notes": ["A learned potential took the relaxation's first steps, and DFT finished it. No distortion of lower symmetry was looked for, except any that an order of spins or orbitals brings, so the crystal may be unstable against one.", "The values with spin–orbit coupling rest on a further run, with no atom moved. All the others leave it out. In our tests on six compounds, our DFT code and VASP differed by 0.01 eV per atom on average in the coupling's effect on the formation energy.", "The hull is built from a list of measured and predicted phases of these elements, in the same method. Most of those were relaxed by a learned potential and then loosely by DFT, which in a few left the potential's cell as it was.", "In our tests the cohesive energies of 22 transition metals missed by 0.4 eV per atom on average, and a compound carries its elements' errors in proportion.", "The states at the Fermi level are averaged over about 0.1 eV.", "The formation energy is relative to fcc Ca, fcc Pt and fcc Cu.", "Our list of phases has no other structure of this formula, so none was compared."], "values": {"formation_energy_eV_per_atom": -0.47, "energy_above_hull_meV_per_atom": 48, "cohesive_energy_eV_per_atom": 4.0, "band_gap_eV": 0.0, "states_at_fermi_level_per_eV_per_atom": 0.45, "unenhanced_sommerfeld_coefficient_mJ_per_K2_per_mol_of_atoms": 1.07, "density_g_per_cm3": 6.75, "volume_Å3_per_atom": 19.79, "magnetic_order": "none", "formation_energy_with_spin_orbit_eV_per_atom": -0.456, "band_gap_with_spin_orbit_eV": 0.0, "states_at_fermi_level_with_spin_orbit_per_eV_per_atom": 0.47, "dimensions_of_bonding": 3, "is_polar": false, "nearest_neighbours_Å": {"Cu–Cu": 2.47, "Pt–Cu": 2.59, "Ca–Cu": 2.98}, "neighbours": {"Ca": "6 Cu (2 at 2.98 and 4 at 3.08 Å), 4 Pt (2 at 3.02 and 2 at 3.52 Å) and 5 Ca (1 at 3.38 and 4 at 3.52 Å)", "Pt": "4 Cu at 2.59 Å and 8 Ca (4 at 3.02 and 4 at 3.52 Å) [distorted icosahedron]", "Cu": "2 Cu at 2.47 and 2.53 Å, 2 Pt at 2.59 Å and 6 Ca (2 at 2.98 and 4 at 3.08 Å)"}, "lowest_mixture_of_other_formulas": [{"formula": "CaCu5", "space_group": "P6/mmm", "share_of_atoms": 0.48, "formation_energy_eV_per_atom": -0.115, "structure_is_from": "the Materials Project"}, {"formula": "Ca3Pt2", "space_group": "R-3", "share_of_atoms": 0.44, "formation_energy_eV_per_atom": -0.911, "structure_is_from": "the Materials Project"}, {"formula": "Ca7Pt3", "space_group": "Pnma", "share_of_atoms": 0.08, "formation_energy_eV_per_atom": -0.769, "structure_is_by_analogy": true}], "energy_above_that_mixture_meV_per_atom": 48}, "structure": {"cell": {"a": 4.514, "b": 4.996, "c": 8.776}, "sites": [["Ca", "4i", 0, 0, 0.3076], ["Pt", "2b", 0, 0.5, 0.5], ["Cu", "4g", 0, 0.2528, 0]], "relaxed_in": "r²SCAN", "before_relaxation": {"source": "a calculated one from the Alexandria database", "space_group": "Immm", "cell": {"a": 4.553, "b": 5.09, "c": 8.767}, "sites": [["Ca", "4i", 0, 0, 0.3066], ["Pt", "2b", 0, 0.5, 0.5], ["Cu", "4g", 0, 0.2551, 0]]}}, "notes_on_the_results": {"notes": ["No lower state came from starting with parallel spins."]}, "run_times": {"relaxation_and_ground_state": ["The learned potential PET-MAD, first guess at the structure, which DFT may not use (5 atoms): 17 s on 4 vCPUs (AMD EPYC).", "Our DFT code, r²SCAN single point, 5 runs (5 atoms): from 7 s (320 k-points, light settings) to 16 s (864 k-points) on 4 vCPUs (AMD EPYC), summing to 62 s.", "Our DFT code, r²SCAN relaxation (5 atoms, 432 k-points, 6 steps): 20 s on 4 vCPUs (AMD EPYC).", "Our DFT code, r²SCAN single point with band energies (5 atoms, 576 k-points, bands at 348 k-points): 19 s on 4 vCPUs (AMD EPYC).", "Our DFT code, r²SCAN single point with density of states (5 atoms, 245 k-points, 1,960-point k-mesh for the density of states): 19 s on 4 vCPUs (AMD EPYC).", "Our DFT code, r²SCAN+SOC single point with density of states (5 atoms, 245 k-points, 1,960-point k-mesh for the density of states): 23 s on 16 vCPUs (AMD EPYC).", "Together these used 15 vCPU-minutes."]}}